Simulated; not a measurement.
{"formula": "Cm2O2(CN2)", "space_group": "P-3m1", "property": "refractive index and optical absorption", "method": {"name": "r²SCAN by independent particles, moved to HSE06's gap, without excitons, local fields, phonons or spin–orbit coupling", "program": "dft", "known_error": "We have no test on magnets, and in our tests on 54 other crystals with direct gaps over 1.2 eV, it missed the refractive index measured below the gap by 3% on average."}, "notes": ["Spin–orbit coupling, which is left out, narrows the band gap by an estimated 0.38 eV, and may move the onsets by as much.", "The onsets share the error of HSE06's gap. We have no test on such magnets, and in our tests on four magnetic dioxides of actinides HSE06 missed the measured gap by 0.3 eV on average.", "The remaining notes are on the crystal's structure and ground state.", "Nearly all the compounds of Cm from which the hull is built are copies of like elements' compounds, so a missing competing phase is likelier than usual.", "The gap in r²SCAN is typically 20 to 30% too narrow, by our tests.", "With spin–orbit coupling a gap in r²SCAN is usually too narrow, so it needn't be nearer the real one than the gap without.", "r²SCAN can choose the wrong magnetic order, or give one to a crystal that really has none."], "caution": "Some of these results are doubtful; see the notes after them.", "values": {"refractive_index_at_long_wavelengths": 2.07, "electronic_permittivity": 4.28, "refractive_index_at_589_nm": 2.12, "refractive_index_at_589_nm_by_polarisation": {"across c": 2.01, "along c": 2.33}, "birefringence_at_long_wavelengths": 0.293, "birefringence_at_589_nm": 0.32, "abbe_number": 30, "onset_of_direct_absorption_at_1_per_μm_eV": 4.72, "onset_above_band_gap_eV": 0.15, "onset_of_direct_absorption_at_10_per_μm_eV": 4.9, "direct_absorption_at_589_nm_per_μm": 0, "efficiency_of_an_ideal_solar_cell_0.5_μm_thick_by_direct_absorption_percent": 0.0}, "structure": {"cell": {"a": 3.859, "c": 8.29}, "sites": [["Cm", "2d", "1/3", "2/3", 0.3192], ["C", "1a", 0, 0, 0], ["O", "2d", "1/3", "2/3", 0.6021], ["N", "2c", 0, 0, 0.1482]], "relaxed_in": "r²SCAN", "starting_structure": "a calculated one, made by putting other elements into a structure from the Materials Project or the Crystallography Open Database, with its cell estimated from like compounds, by learned potentials and a fit to DFT's volumes"}, "ground_state": {"method": "r²SCAN", "program": "dft", "energy_above_hull_meV_per_atom": 0, "magnetic_order": "antiferromagnetic"}, "notes_on_the_results": {"notes": ["Every transition is moved up by 1.15 eV, which makes the least direct gap 4.57 eV, as in HSE06. That is also its band gap.", "The transition across r²SCAN's least direct gap is forbidden or nearly so: its Kane energy 2|p|²/m is under 0.01 eV. The first transition at that point whose mean Kane energy is 1 eV or more lies 2.45 eV higher.", "Some polarisation reaches 1 per μm at 4.69 eV, and at 4.78 eV all of them do, a spread of 0.09 eV. By axis, it is first reached at 4.74 eV across c and 4.69 eV along c.", "Up to 12 eV, the mean ε₂, smoothed by 0.1 eV, has peaks of 4.1 at 5.7 eV, 6.1 at 7.7 eV, 4.4 at 10.5 eV and 3.9 at 11.6 eV.", "In a magnet one shift for all transitions is crude, and those within an ion's own shell, which colour many such crystals, are missing. Local fields, which are strong in a molecule or a molecular ion, would lower the index most along its bonds, and can halve the birefringence, though they hardly changed a carbonate's. If p, d or f levels of Cm form a band edge, spin–orbit coupling mixes them, which can brighten a weak or forbidden transition, though not one that parity forbids, and can shrink the spread between polarisations. r²SCAN misplaces the f levels of Cm, so the transitions from or to them are unreliable.", "The order of its spins splits polarisations that the given structure makes alike, so the spread of the onsets is unsure, and the birefringence may owe something to that order."]}, "run_times": {"this_property": ["HSE06 single point with band energies (14 atoms, 36 k-points, bands at 7 k-points, spin-polarised): 1.9 min on 16 vCPUs (AMD EPYC).", "r²SCAN single point with independent-particle optics, 2 runs (14 atoms, 288 k-points, spin-polarised): 31 s (1 k-point for the optics, 72 empty bands) and 12 min (93 empty bands, k·p interpolation between the k-points) on 16 vCPUs.", "Together these used 3.7 vCPU-hours."]}}